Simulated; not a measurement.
{"formula": "Sr3AgF7", "space_group": "Cmcm", "property": "effective masses", "method": {"name": "r²SCAN without spin–orbit coupling or phonons, as the bare bands' conductivity masses, averaged over each edge's carriers at 300 K", "program": "The DFT code and BoltzTraP2 26.3.1", "known_error": "We have no test on bands as narrow as its holes', whose masses depend strongly on the functional, and whose real carriers often hop as small polarons, while in our tests the electrons' masses of 12 semiconductors were 8% off HSE06's."}, "notes": ["A carrier's mass is the harmonic mean over directions.", "The distance to the next band is the least at one k-point, among the states within 0.1 eV of the edge.", "Values are capped at 50 mₑ. A heavier mass is only rough, and the interpolation's noise can make it far too light.", "Coordinates of k are in the reciprocal axes of the conventional cell.", "The remaining notes are on the crystal's structure and ground state.", "r²SCAN puts Cu's and Ag's filled d levels too high, so such a compound's gap is typically 1 to 2 eV too narrow, and can close."], "structure": {"cell": {"a": 11.116, "b": 8.228, "c": 8.042}, "sites": [["Ag", "4a", 0, 0, 0], ["Sr", "4b", 0, 0.5, 0], ["Sr", "8g", 0.2187, 0.2055, 0.25], ["F", "4c", 0, 0.1352, 0.25], ["F", "8g", 0.1384, 0.4767, 0.25], ["F", "16h", 0.1303, 0.2472, 0.5336]], "relaxed_in": "r²SCAN", "starting_structure": "a calculated one from the Alexandria database"}, "values": {"electron_mass_mₑ": 0.7, "electron_masses_by_direction_mₑ": {"along c": 0.67, "along b": 0.68, "along a": 0.75}, "electron_density_of_states_mass_mₑ": 0.69, "effective_density_of_conduction_states_at_300_K_per_cm3": 1.4e+19, "conduction_bottom_at": "Γ", "distance_to_the_next_conduction_band_eV": 1.59, "hole_mass_mₑ": 6.0, "hole_masses_by_direction_mₑ": {"along c": 2.0, "along a": "over 50", "along b": "over 50"}, "hole_density_of_states_mass_mₑ": 14, "effective_density_of_valence_states_at_300_K_per_cm3": 1.2e+21, "valence_top_at": "zone-boundary point k = (1, 0, 0)", "distance_to_the_next_valence_band_eV": 0.22}, "ground_state": {"method": "r²SCAN", "program": "dft", "energy_above_hull_meV_per_atom": 108, "magnetic_order": "none"}, "notes_on_the_results": {"notes": ["The valence band comes within 0.02 eV of its top at Γ too.", "Holes, whose edge lies at the zone-boundary point k = (1, 0, 0): 2.00 mₑ along c, 1200 along a and 1900 along b, with a harmonic mean of 5.98. Their band comes within 0.02 eV of that edge at Γ, where the gap counts as direct. Their density-of-states mass, with all bands and valleys, is 13.5 mₑ. At the edge's own wavevector, the next band lies 0.39 eV lower. Among the states within 0.1 eV of the edge, that vertical distance falls to about 0.22 eV."]}, "run_times": {"this_property": ["r²SCAN single point with band energies, 5 runs (22 atoms, 36 k-points): from 7 s (bands at 32 k-points) to 36 s (bands at 320 k-points) on 16 vCPUs (AMD EPYC), summing to 1.7 min.", "BoltzTraP2, band interpolation and Boltzmann transport (22 atoms, 3 bands, 448 irreducible k-points): 3 s on 4 vCPUs (AMD EPYC).", "Together these used 28 vCPU-minutes."]}}